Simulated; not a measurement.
{"formula": "LiTaSe3", "space_group": "C2", "property": "band gap", "method": {"name": "HSE06, without phonons or spin–orbit coupling, but for the values that name the coupling", "program": "dft", "known_error": "In our tests on 150 semiconductors to which it gave 1 to 4 eV, HSE06 missed the measured gap by 0.3 eV on average, and was up to about 1 eV too narrow in ionic ones."}, "notes": ["HSE06's band edges were sought on its k-mesh, at points where the ground state's bands lie at or near their edges, and where its own levels pointed to a narrower gap. So a place that symmetry doesn't fix is usually taken from those bands, and is only rough.", "The change that spin–orbit coupling makes to the gap is from HSE06 made self-consistent with it.", "In our tests on 16 gaps under 4 eV, HSE06 with the coupling was 0.2 eV narrower than measured on average, and it can be 1 eV narrower in an ionic crystal.", "Coordinates of k are in the reciprocal axes of the conventional cell."], "structure": {"cell": {"a": 16.657, "b": 3.599, "c": 8.131, "beta": 105.45}, "sites": [["Li", "2a", 0, 0, 0], ["Li", "2b", 0, 0.0035, 0.5], ["Ta", "4c", 0.1495, 0.4739, 0.819], ["Se", "4c", -0.0001, 0.4974, 0.2486], ["Se", "4c", 0.1741, 0.9999, 0.6165], ["Se", "4c", 0.1719, 0.007, 0.0627]], "relaxed_in": "r²SCAN", "starting_structure": "a calculated one from the Alexandria database"}, "values": {"band_gap_eV": 1.08, "gap_type": "indirect", "valence_top_at": "near k = (0.73, 0.09, −0.52)", "conduction_bottom_at": "zone-boundary point k = (1, 0, 0)", "least_direct_gap_eV": 1.16, "least_direct_gap_at": "near k = (0.67, 0, 0)", "band_gap_with_spin_orbit_eV": 1.0, "least_direct_gap_with_spin_orbit_eV": 1.03}, "ground_state": {"method": "r²SCAN", "program": "dft", "energy_above_hull_meV_per_atom": 0, "band_gap_eV": 0.73, "band_gap_with_spin_orbit_eV": 0.66, "magnetic_order": "none"}, "run_times": {"this_property": ["HSE06 single point with band energies, 2 runs (10 atoms): 25 s (25 k-points, bands at 4 k-points) and 45 s (80 k-points, bands at 6 k-points) on 16 vCPUs.", "HSE06 single point (10 atoms, 80 k-points): 29 s on 16 vCPUs (AMD EPYC).", "HSE06+SOC single point with band energies (10 atoms, 25 k-points, bands at 4 k-points): 4.1 min on 16 vCPUs (AMD EPYC).", "Together these used 93 vCPU-minutes."]}}